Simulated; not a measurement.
{"formula": "TaW6Mo5", "space_group": "Immm", "property": "electric field gradients and quadrupole couplings", "method": {"name": "r²SCAN", "program": "dft", "known_error": "In our tests on 74 crystals, 83 quadrupole couplings of various elements lay typically 10% from the measured ones, and within 25% four times in five, though small ones can be far off."}, "notes": ["Spin–orbit coupling is left out, which can move the gradients at and beside Ta and W. In our tests it moved some heavy elements' by next to nothing, and Bi's in Bi₂Se₃ by over half."], "caution": "Some of these results are doubtful; see the notes after them.", "structure": {"cell": {"a": 4.486, "b": 6.336, "c": 13.452}, "sites": [["Ta", "2a", 0, 0, 0], ["W", "4h", 0, 0.247, 0.5], ["W", "8l", 0, 0.2514, 0.168], ["Mo", "2d", 0.5, 0, 0.5], ["Mo", "4i", 0, 0, 0.3332], ["Mo", "4j", 0.5, 0, 0.167]], "relaxed_in": "r²SCAN", "starting_structure": "a calculated one from the Alexandria database"}, "values": {"sites": null}, "ground_state": {"method": "r²SCAN", "program": "dft", "energy_above_hull_meV_per_atom": 21, "magnetic_order": "none"}, "notes_on_the_results": {"notes": ["The gradients are for atoms at rest. Vzz is the tensor's principal value of largest size, in 10²¹ V/m², and η its asymmetry. C_Q is the size of eQVzz/h, for ⁹⁵Mo, which has spin 5/2 and Q = −22 mb (Stone, IAEA, INDC(NDS)-0833, 2021). A site's number counts its element's sites in the structure's order. None is given as a value, since a gradient at Mo didn't settle.", "At Mo1, Vzz = −2.20 along b and η = 0.08, so ⁹⁵Mo has C_Q = 1.17 MHz and its highest NQR line at 0.351 MHz. A coarser mesh of k-points changes it by 13%.", "The gradient at Mo2 didn't settle, since its Vzz of about +0.17 changes by 0.28 on a coarser mesh of k-points.", "The gradient at Mo3 didn't settle, since its Vzz of about +0.92 changes by 0.28 on a coarser mesh of k-points.", "By Löwdin's projections, Mo1's d orbitals hold 5.30 electrons, and dxy + dx²−y² − (dxz + dyz)/2 − dz² is −0.01, with z along the axis of Vzz. These counts move charge from anions to cations, so they compare only between sites with like neighbours, and to about 0.03 electron. A positive imbalance makes Vzz more positive, but uneven p orbitals, which aren't counted, often outweigh it.", "Vzz at other sites: Ta −0.41, W1 −0.89, W2 −0.28. Vzz at Ta and W is unsure, since it changes much with the k-points.", "At another element's site that isn't called unsure, a coarser mesh of k-points may change the gradient by up to a quarter, or by 0.04 × 10²¹ V/m² where it is small."]}, "run_times": {"this_property": ["r²SCAN single point with electric field gradients, 2 runs (12 atoms): 10 s (480 k-points) and 15 s (960 k-points) on 16 vCPUs (AMD EPYC).", "r²SCAN single point (12 atoms, 480 k-points): 16 s on 16 vCPUs (AMD EPYC).", "Together these used 11 vCPU-minutes."]}}